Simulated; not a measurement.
{"material": "Fm-3m HfN(100) on P2₁/m MoTe₂(001)", "family": "joints between two conductors", "design": {"substrate": "MoTe2 P2_1/m", "film": "HfN", "fit": 1}, "method": "One abrupt interface between two stoichiometric slabs in vacuum, at 0 K, with the film strained to the substrate. Indices are on the axes of each space group's standard setting. Each crystal was relaxed beforehand in r²SCAN+rVV10 in VASP. The learned potential PET-MAD ranked its faces and endings, and with D3 chose the arrangement, and but for magnetic metals and some other magnets set the film's thinning and inner displacements and each slab's far face, which DFT holds as they are. r²SCAN+rVV10 in our DFT code (PAW, 480 eV, dipole correction) relaxed up to 6 Å on each side of the interface, and the same atoms of each slab alone, for up to three pairs of endings. The values are those of the pair with the highest work of separation less the cost of its two cuts, which is the potential's less what the bare slabs gain in DFT.", "check_against_measurements": {"summary": "The works were compared with published values for 30 pairs. The 6 pairs of solid elements, whose values rest on estimated surface energies, were 0.27 J/m² off (root mean square), but the 24 of a metal on a carbide, nitride or boride, mostly measured as liquid drops and then raised by 28% (the median by which the solid metals' calculated surface energies exceed their liquids' measured surface tensions), were 1.3 J/m² too high on average, and their differences hardly beat predicting none (1.15 against 1.26 J/m²). The work functions of 41 faces, nearly all of elements, were 0.31 eV off, and 0.11 eV too low on average. Works between other compounds, and the distance, are unchecked. About a fifth of the library was added after this comparison: most of its magnets, ordered alloys and semimetals, every crystal of over 24 atoms, and those with Pr, Nd or a noble gas.", "properties": {"work of separation": {"bar": "missed, with an error in a change of 1.18 J/m², against a bar of 0.45 and 1.44 for predicting no change", "least_change_taken_as_resolved": "1.45 J/m²"}, "contact potential": {"bar": "missed, with an error in a change of 0.41 eV, against a bar of 0.30 and 0.82 for predicting no change", "least_change_taken_as_resolved": "0.45 eV"}}}, "warnings": ["Nothing tests how far the two crystals would react in time, or whether this interface could be grown. Other faces, endings or oxygen contents can give very different values."], "caution": "Some of these results are doubtful; see the notes after them.", "substrate": {"formula": "MoTe2", "space_group": "P2_1/m", "lattice_lengths_A": [6.331, 3.497, 14.167], "face": "(001)", "cells_in_the_ending": 1, "outer_planes_before_relaxing": "Te, Te at 0.6 Å, Mo₂ at 2.1 Å", "on_the_relaxed_bare_face": "each element's outermost atom lies at a depth of 0.0 Å for Te and 1.9 Å for Mo", "bare_work_function_eV": 4.77}, "film": {"formula": "HfN", "space_group": "Fm-3m", "lattice_lengths_A": [4.514, 4.514, 4.514], "face": "(100)", "cells_in_the_ending": 1, "outer_planes_before_relaxing": "HfN, HfN at 2.3 Å", "on_the_relaxed_bare_face": "each element's outermost atom lies at a depth of 0.0 Å for N and 0.2 Å for Hf", "note": "The lattice lengths are the unstrained crystal's, and the bare levels the strained film's.", "bare_work_function_eV": 2.17}, "fit": "9 cells of HfN(100) on 4 of MoTe₂(001), with [01-3] along [010], in 88.6 Å² and 156 atoms; the film is strained by +1.1% and −4.4% in the plane and +0.7% along its normal", "values": {"work_of_separation_J_per_m2": 1.48, "shortest_distance_across_A": 2.85, "contact_potential_eV": -2.6}, "standard_errors": {}, "definitions": {"work_of_separation_J_per_m2": "The energy to part the interface into two relaxed slabs, with the film still strained.", "shortest_distance_across_A": "The shortest distance between an atom of the substrate and one of the film.", "contact_potential_eV": "The film's work function less the substrate's, on the bare faces that join."}, "search": ["the learned potential PET-MAD, with D3's dispersion, relaxed 32 placings of 2 pairs of endings, and has a work of separation of 1.41 J/m² for this one", "MoTe₂ ends, before relaxing and in one cell of its face, in Te, Te at 0.6 Å, Mo₂ at 2.1 Å", "HfN ends, before relaxing and in one cell of its face, in HfN, HfN at 2.3 Å"], "other_endings": ["in the same DFT with MoTe₂ ending in another arrangement of the same planes, which ranks 0.00 J/m² behind: contact potential −2.61 eV and work of separation 1.47 J/m², with a bare work function of 4.78 eV for MoTe₂ and Hf–Te nearest across (its joined cell's furthest atom, of Te, moved 0.95 Å)", "another pair of endings ties with the first, in this ranking or in the potential's alone, so its values could have come first"], "bonding": "shortest distance across 2.85 Å (Hf–Te, the film's atom first); contacts within 1.17 times their covalent radii and 0.7 Å of both atoms' shortest: Hf–Te 10.2 per nm² at 2.85–3.41 Å", "structure": {"cell_A": [[-6.995, 0.0, 0.0], [-3.497, -12.662, 0.0], [0.0, 0.0, 38.4]], "symbols": "Te Te Mo Mo Te Te Te Te Mo Mo Te Te Te Te Mo Mo Te Te Te Te Mo Mo Te Te Te Te Mo Mo Te Te Te Te Mo Mo Te Te Te Te Mo Mo Te Te Te Te Mo Mo Te Te Hf N Hf N Hf N Hf N Hf N Hf N Hf N Hf N Hf N Hf N Hf N Hf N Hf N Hf N Hf N Hf N Hf N Hf N Hf N Hf N Hf N Hf N Hf N Hf N Hf N Hf N Hf N Hf N Hf N Hf N Hf N Hf N Hf N Hf N Hf N Hf N Hf N Hf N Hf N Hf N Hf N Hf N Hf N Hf N Hf N Hf N Hf N Hf N Hf N Hf N Hf N Hf N Hf N Hf N", "substrate_atoms": 48, "positions_from_the_learned_potential_A": [[-6.12, -1.29, 6.57], [-4.37, -4.43, 7.14], [-4.37, -1.95, 8.52], [-6.12, -6.0, 8.72], [-6.12, -3.53, 10.07], [-4.37, -0.33, 10.67], [-4.36, -2.81, 13.63], [-9.6, -12.35, 14.19], [-6.2, -2.18, 15.54], [-4.21, -4.51, 15.66], [-4.35, -0.7, 17.06], [-6.11, -3.98, 17.5], [-2.62, -1.29, 6.57], [-7.87, -4.43, 7.14], [-0.87, -1.95, 8.52], [-2.62, -6.0, 8.72], [-2.62, -3.53, 10.07], [-0.87, -0.33, 10.67], [-0.85, -2.9, 13.54], [-6.09, -12.37, 14.05], [-2.51, -2.14, 15.51], [-7.99, -4.56, 15.65], [-0.86, -0.62, 17.17], [-2.58, -3.75, 17.6], [-6.12, -7.62, 6.57], [-4.37, -10.76, 7.14], [-4.37, -8.29, 8.52], [-6.12, -12.33, 8.72], [-6.12, -9.86, 10.07], [-4.37, -6.66, 10.67], [-4.37, -9.22, 13.55], [-6.08, -6.01, 14.17], [-6.01, -8.48, 15.55], [-4.48, -10.86, 15.67], [-4.29, -6.92, 17.12], [-6.05, -10.12, 17.66], [-2.62, -7.62, 6.57], [-7.87, -10.76, 7.14], [-7.87, -8.29, 8.52], [-9.62, -12.33, 8.72], [-9.62, -9.86, 10.07], [-7.87, -6.66, 10.67], [-7.85, -9.16, 13.66], [-2.64, -6.08, 14.06], [-2.71, -8.52, 15.52], [-7.7, -10.86, 15.69], [-7.89, -7.04, 17.1], [-9.59, -10.25, 17.51], [-1.71, -5.39, 31.61], [-6.56, -4.69, 31.83], [-6.57, -4.69, 29.44], [-1.71, -5.39, 29.46], [-1.71, -5.39, 27.18], [-6.57, -4.69, 27.18], [-6.56, -4.69, 24.88], [-1.71, -5.39, 24.95], [-1.71, -5.4, 22.67], [-6.57, -4.69, 22.58], [-6.56, -4.67, 20.39], [-1.71, -5.4, 20.41], [-3.26, -8.2, 31.61], [-8.12, -7.5, 31.83], [-8.12, -7.5, 29.44], [-3.26, -8.2, 29.46], [-3.26, -8.2, 27.18], [-8.12, -7.5, 27.18], [-8.12, -7.5, 24.89], [-3.26, -8.21, 24.95], [-3.26, -8.2, 22.67], [-8.12, -7.5, 22.55], [-8.11, -7.49, 20.31], [-3.27, -8.21, 20.39], [-5.98, -6.8, 31.61], [-3.84, -6.09, 31.83], [-3.85, -6.09, 29.44], [-5.98, -6.8, 29.46], [-5.98, -6.8, 27.18], [-3.85, -6.09, 27.18], [-3.85, -6.1, 24.88], [-5.98, -6.8, 24.95], [-5.99, -6.8, 22.67], [-3.85, -6.1, 22.54], [-3.86, -6.12, 20.34], [-5.99, -6.8, 20.37], [-4.82, -11.02, 31.61], [-9.67, -10.31, 31.83], [-9.67, -10.31, 29.44], [-4.82, -11.02, 29.46], [-4.82, -11.02, 27.18], [-9.67, -10.31, 27.18], [-9.68, -10.31, 24.89], [-4.82, -11.02, 24.96], [-4.82, -11.03, 22.69], [-9.68, -10.32, 22.6], [-9.68, -10.31, 20.41], [-4.81, -11.04, 20.46], [-7.54, -9.61, 31.61], [-5.4, -8.91, 31.83], [-5.4, -8.91, 29.44], [-7.54, -9.61, 29.46], [-7.54, -9.61, 27.18], [-5.4, -8.91, 27.18], [-5.4, -8.91, 24.89], [-7.54, -9.61, 24.96], [-7.55, -9.61, 22.69], [-5.4, -8.91, 22.57], [-5.41, -8.92, 20.4], [-7.56, -9.61, 20.45], [-2.87, -1.17, 31.61], [-0.74, -0.47, 31.83], [-0.74, -0.47, 29.44], [-2.87, -1.17, 29.46], [-2.87, -1.17, 27.18], [-0.74, -0.47, 27.18], [-0.74, -0.47, 24.89], [-2.87, -1.17, 24.95], [-2.87, -1.17, 22.67], [-0.74, -0.47, 22.56], [-0.74, -0.48, 20.32], [-2.87, -1.17, 20.39], [-9.09, -12.42, 31.61], [-6.95, -11.72, 31.83], [-6.95, -11.72, 29.44], [-9.09, -12.42, 29.46], [-9.09, -12.42, 27.18], [-6.95, -11.72, 27.18], [-6.96, -11.72, 24.88], [-9.09, -12.43, 24.95], [-9.1, -12.43, 22.67], [-6.96, -11.72, 22.56], [-6.96, -11.72, 20.4], [-9.09, -12.43, 20.39], [-4.43, -3.98, 31.61], [-2.29, -3.28, 31.83], [-2.29, -3.28, 29.44], [-4.43, -3.98, 29.46], [-4.43, -3.98, 27.18], [-2.29, -3.28, 27.18], [-2.29, -3.28, 24.89], [-4.43, -3.98, 24.96], [-4.43, -3.99, 22.68], [-2.29, -3.29, 22.61], [-2.3, -3.29, 20.43], [-4.43, -3.99, 20.44], [-7.15, -2.58, 31.61], [-5.01, -1.87, 31.83], [-5.01, -1.87, 29.44], [-7.15, -2.58, 29.46], [-7.15, -2.58, 27.18], [-5.01, -1.87, 27.18], [-5.01, -1.87, 24.88], [-7.15, -2.58, 24.95], [-7.15, -2.57, 22.68], [-5.01, -1.87, 22.55], [-5.0, -1.86, 20.36], [-7.15, -2.57, 20.41]], "relaxed_positions_A": [[-6.12, -1.29, 6.57], [-4.37, -4.43, 7.14], [-4.37, -1.95, 8.52], [-6.12, -6.0, 8.72], [-6.12, -3.53, 10.07], [-4.37, -0.33, 10.67], [-4.39, -2.93, 13.71], [-9.62, -12.38, 14.35], [-6.14, -2.24, 15.66], [-4.19, -4.6, 15.79], [-4.37, -0.74, 17.26], [-6.14, -4.05, 17.58], [-2.62, -1.29, 6.57], [-7.87, -4.43, 7.14], [-0.87, -1.95, 8.52], [-2.62, -6.0, 8.72], [-2.62, -3.53, 10.07], [-0.87, -0.33, 10.67], [-0.88, -2.92, 13.71], [-6.13, -12.46, 14.17], [-2.64, -2.24, 15.65], [-8.08, -4.61, 15.78], [-0.91, -0.69, 17.25], [-2.62, -3.82, 17.75], [-6.12, -7.62, 6.57], [-4.37, -10.76, 7.14], [-4.37, -8.29, 8.52], [-6.12, -12.33, 8.72], [-6.12, -9.86, 10.07], [-4.37, -6.66, 10.67], [-4.42, -9.26, 13.71], [-6.14, -6.06, 14.32], [-6.14, -8.54, 15.69], [-4.58, -10.93, 15.8], [-4.31, -7.0, 17.23], [-6.07, -10.16, 17.82], [-2.62, -7.62, 6.57], [-7.87, -10.76, 7.14], [-7.87, -8.29, 8.52], [-9.62, -12.33, 8.72], [-9.62, -9.86, 10.07], [-7.87, -6.66, 10.67], [-7.86, -9.27, 13.73], [-2.64, -6.15, 14.15], [-2.66, -8.6, 15.63], [-7.67, -10.92, 15.82], [-7.94, -7.06, 17.25], [-9.63, -10.34, 17.59], [-1.69, -5.42, 31.73], [-6.55, -4.72, 31.95], [-6.55, -4.72, 29.56], [-1.69, -5.42, 29.57], [-1.69, -5.42, 27.3], [-6.55, -4.72, 27.3], [-6.54, -4.72, 24.97], [-1.69, -5.42, 25.09], [-1.7, -5.43, 22.79], [-6.55, -4.72, 22.66], [-6.53, -4.7, 20.49], [-1.68, -5.43, 20.54], [-3.24, -8.23, 31.73], [-8.1, -7.53, 31.95], [-8.1, -7.53, 29.56], [-3.24, -8.23, 29.57], [-3.24, -8.23, 27.3], [-8.1, -7.53, 27.3], [-8.1, -7.53, 24.98], [-3.25, -8.24, 25.09], [-3.24, -8.23, 22.79], [-8.1, -7.53, 22.63], [-8.1, -7.52, 20.4], [-3.24, -8.23, 20.53], [-5.96, -6.83, 31.73], [-3.83, -6.12, 31.95], [-3.83, -6.12, 29.56], [-5.96, -6.83, 29.57], [-5.96, -6.83, 27.3], [-3.83, -6.12, 27.3], [-3.83, -6.12, 24.97], [-5.97, -6.83, 25.09], [-5.97, -6.83, 22.79], [-3.83, -6.12, 22.61], [-3.84, -6.15, 20.41], [-5.97, -6.83, 20.5], [-4.8, -11.05, 31.73], [-9.65, -10.34, 31.95], [-9.66, -10.34, 29.56], [-4.8, -11.05, 29.57], [-4.8, -11.05, 27.3], [-9.66, -10.34, 27.3], [-9.65, -10.34, 24.98], [-4.8, -11.04, 25.09], [-4.8, -11.06, 22.8], [-9.66, -10.34, 22.69], [-9.66, -10.34, 20.51], [-4.78, -11.07, 20.57], [-7.52, -9.64, 31.73], [-5.38, -8.94, 31.95], [-5.38, -8.94, 29.56], [-7.52, -9.64, 29.57], [-7.52, -9.64, 27.3], [-5.38, -8.94, 27.3], [-5.38, -8.93, 24.97], [-7.52, -9.64, 25.1], [-7.52, -9.63, 22.8], [-5.38, -8.94, 22.65], [-5.39, -8.94, 20.49], [-7.54, -9.63, 20.57], [-2.85, -1.2, 31.73], [-0.72, -0.5, 31.95], [-0.72, -0.5, 29.56], [-2.85, -1.2, 29.57], [-2.86, -1.2, 27.3], [-0.72, -0.49, 27.3], [-0.72, -0.5, 24.98], [-2.85, -1.2, 25.09], [-2.85, -1.2, 22.8], [-0.72, -0.5, 22.64], [-0.73, -0.51, 20.42], [-2.84, -1.2, 20.53], [-9.07, -12.45, 31.73], [-6.93, -11.75, 31.95], [-6.94, -11.75, 29.56], [-9.07, -12.45, 29.57], [-9.07, -12.45, 27.3], [-6.94, -11.75, 27.3], [-6.93, -11.75, 24.97], [-9.07, -12.45, 25.09], [-9.08, -12.46, 22.8], [-6.94, -11.75, 22.63], [-6.93, -11.75, 20.47], [-9.08, -12.45, 20.52], [-4.41, -4.01, 31.73], [-2.27, -3.31, 31.95], [-2.27, -3.31, 29.56], [-4.41, -4.01, 29.57], [-4.41, -4.01, 27.3], [-2.27, -3.31, 27.3], [-2.28, -3.31, 24.98], [-4.41, -4.01, 25.09], [-4.41, -4.02, 22.8], [-2.27, -3.31, 22.7], [-2.28, -3.32, 20.54], [-4.41, -4.02, 20.56], [-7.13, -2.61, 31.73], [-4.99, -1.9, 31.95], [-4.99, -1.9, 29.56], [-7.13, -2.61, 29.57], [-7.13, -2.6, 27.3], [-4.99, -1.9, 27.3], [-4.99, -1.9, 24.97], [-7.13, -2.61, 25.09], [-7.12, -2.59, 22.8], [-4.99, -1.9, 22.6], [-4.97, -1.88, 20.41], [-7.13, -2.59, 20.53]], "largest_force_eV_per_A": 0.072}, "notes_on_the_results": {"warnings": ["MoTe₂ has few states at its Fermi level, which its faces, strain or doping can therefore move, and it's calculated without spin–orbit coupling."]}, "run_times": ["structure search with the learned potential PET-MAD and D3 (156 atoms): 171 s on 16 vCPUs (AMD EPYC).", "r²SCAN+rVV10 relaxation of a slab in our DFT code, 5 runs (48 to 156 atoms): 67 to 1,945 s each on 16 vCPUs (AMD EPYC, Intel Xeon).", "r²SCAN+rVV10 single point of a slab in our DFT code, 3 runs (108 to 156 atoms): 299 to 726 s each on 60 vCPUs (AMD EPYC, Intel Xeon).", "r²SCAN+rVV10 single point of a slab in our DFT code, 2 runs (48 atoms): 127 to 176 s each on 16 vCPUs (AMD EPYC)."]}